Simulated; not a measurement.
{"material": "amorphous SiO₂/largely crystalline HfO₂ with an oxide layer of 50% Mg and 50% Tm, at 3.6×10¹⁴ cations/cm²", "family": "thinner and thicker dipole layers between amorphous silica and largely crystalline hafnia", "design": {"dopant": "Mg", "codopant": "Tm", "share": 50, "cations": 4}, "added_cations_1e14_per_cm2": {"Mg": 1.81, "Tm": 1.81}, "method": "Learned potentials made this structure. NEP89 quenched the two films, and PET-MAD relaxed them, and then, with every mass set to 25 u, melted the middle of the stack at 5000 K, held it at 3200 K for 4.5 ps, cooled it to 1400 K in 9 ps and then to 100 K, and relaxed it. r²SCAN in our DFT code at 500 eV (PAW, Γ point, dipole correction) then relaxed it for up to 12 steps, towards 0.12 eV/Å. Atoms tagged 0 stayed where the potentials put them, and those tagged 2 moved as one body. The undoped stacks' and crystalline oxides' values were calculated beforehand in our DFT code, with the same PAW files. A threshold shift is the vacuum step of a blank, which is the same stack with a layer of HfO₂, less this stack's. The learned potential is poor for open 4f shells, so it melted Lu in place of Tm, and only the DFT relaxation tells the two apart. There Tm is trivalent, with its 4f electrons held in the core, so their levels are left out of the gap. The blank's layer has as many cations as this one. What HSE06 adds to the blank is taken from a blank with eight. No cell was tested for whether bonds still join the silica to the hafnia.", "check_against_measurements": "At this dose the method failed its check. With La, Al and Y, mean shifts from the blank were 0.165 V off, where predicting no shift gives 0.166, though the three came out in the measured order. From the stack with no layer, which wasn't the check's zero, they were 0.05 V off. The measured values were interpolated or scaled from other doses, and the other elements and quantities are unchecked at this one. Measured with Mg alone, in other stacks: −0.2 V (Ritzenthaler et al., ICICDT 2015) and −0.5 V (Sato et al., VLSI Symposium 2008), both at unknown doses. No measured shift was compared for Tm.", "limits": "There is no silicon channel, gate metal or fixed charge, and the layer was put at the interface by hand. The potentials have no explicit long-range electrostatics. PET-MAD's energies favour large dipoles more than r²SCAN's do, so it probably exaggerates differences between layers. The slab's free faces can set its gap. The melt's height is fixed by an assumed volume for each oxide, which the added thickness mostly repeats.", "note": "This is one small glass. Its step scatters from glass to glass by 0.6 to 1.2 V, depending on the layer, so only the mean of many is a prediction. A state's shares are as our DFT code divides it among the atoms, and another division would give other shares.", "caution": "Some of these results are doubtful; see the notes after them.", "zero_of_the_shifts": "The blank only adds HfO₂ to HfO₂, which should shift nothing, yet its vacuum step lies 0.21 ± 0.05 V from that of the stack with no layer, for an unknown cause. So the zero of these shifts is unsure by about that much, and those from the blank were mostly more negative than the measured ones.", "threshold_shift_of_all_cells_V": {"mean": -0.26, "standard_error": 0.084, "cells": 127, "mean_from_the_stack_with_no_layer": -0.047}, "r2SCAN": {"vacuum_step_hafnia_less_silica_eV": -1.09, "slab_gap_eV": 4.177, "highest_filled_state_shares": {"O": 0.96, "Si": 0.0, "Hf": 0.04, "Mg": 0.0, "Tm": 0.0}, "lowest_empty_state_shares": {"O": 0.37, "Si": 0.01, "Hf": 0.6, "Mg": 0.01, "Tm": 0.01}, "threshold_shift_V": -0.223, "largest_force_left_eV_per_angstrom": 0.086, "dopants": {"Mg": {"effective_coordination_number": 4.4, "oxygen_bond_angstrom": 2.02, "share_of_its_oxygens_on_Si": 0.4, "share_of_its_oxygens_on_Hf": 0.7}, "Tm": {"effective_coordination_number": 5.19, "oxygen_bond_angstrom": 2.224, "share_of_its_oxygens_on_Si": 0.78, "share_of_its_oxygens_on_Hf": 0.56}}, "Si_O_Si_bridges": 41, "oxygens_on_one_Si": 14, "O_O_bonds": 0}, "structure_from_the_learned_potentials": {"cell_angstrom": [10.5, 10.5, 28.0], "elements": "O Si O Si O O O Si Si Si Si O O O O O O O Si O O O O O O O O Si Si O O O Si Si Si Si O O O O O Si O Si Si O O Si O O O Si Si Si O O Si O O O O O O O O O O Si Si O O Si O O O O Hf O Hf O Hf O O O O O O O Hf O O O O Hf O Hf Hf Hf Hf Hf O O O O O O O O Hf Hf O O O O O O O O Hf Hf O O Hf O Hf O O Hf O Hf O Hf O O Hf O Hf O Hf Hf O Hf O O Mg O Mg Tm O O O Tm O", "tags": "111000110111011110001100110111010010110011110001111000000001000001000001122112111111121221121221221122221211112111222112122222222112112122121122111111111", "positions_angstrom": [[8.403, 4.931, 12.459], [3.173, 4.472, 14.104], [6.121, 2.906, 9.324], [8.991, 2.382, 6.601], [5.299, 9.043, 7.5], [9.316, 6.219, 5.515], [3.385, 1.284, 15.484], [8.039, 0.215, 13.743], [4.609, 7.704, 8.083], [1.955, 5.114, 11.401], [2.175, 9.836, 11.99], [2.761, 0.399, 13.115], [9.418, 9.768, 7.862], [9.22, 1.333, 14.103], [7.031, 5.384, 9.939], [2.554, 6.566, 11.098], [4.446, 4.966, 9.841], [3.86, 3.095, 8.388], [1.38, 1.75, 6.96], [6.755, 5.609, 5.507], [4.645, 3.67, 14.073], [4.518, 7.738, 9.698], [10.026, 8.776, 5.514], [5.055, 3.831, 6.248], [3.154, 6.008, 14.566], [8.065, 1.781, 10.605], [8.08, 2.36, 7.955], [3.954, 7.417, 11.192], [9.581, 5.785, 11.763], [9.396, 7.321, 12.241], [10.437, 7.407, 7.712], [6.757, 1.23, 13.485], [5.292, 5.45, 6.181], [2.692, 6.386, 6.532], [2.755, 1.044, 9.691], [8.342, 5.941, 9.14], [5.961, 3.772, 11.729], [9.579, 5.645, 10.132], [0.071, 2.704, 6.873], [8.96, 0.892, 5.896], [1.922, 4.328, 9.992], [3.37, 10.442, 14.566], [0.528, 5.168, 12.151], [9.807, 8.847, 11.843], [9.948, 10.167, 6.364], [8.339, 5.241, 7.7], [8.464, 3.611, 5.682], [7.277, 1.748, 9.202], [8.605, 9.774, 12.522], [0.743, 9.229, 12.502], [3.392, 2.047, 10.732], [4.161, 2.634, 6.866], [5.199, 0.071, 8.015], [8.218, 5.172, 6.081], [0.951, 0.298, 6.362], [2.693, 2.35, 6.194], [10.4, 7.28, 6.082], [2.547, 5.174, 7.625], [3.906, 0.121, 8.993], [10.024, 8.855, 10.222], [8.208, 7.57, 8.981], [5.4, 6.366, 7.548], [3.919, 6.022, 5.498], [6.625, 0.3, 8.722], [1.715, 1.569, 8.523], [1.854, 10.499, 10.575], [4.995, 1.237, 6.889], [9.597, 8.398, 8.712], [3.162, 4.442, 8.953], [3.12, 7.67, 7.426], [1.366, 6.71, 5.68], [5.89, 4.262, 10.132], [5.82, 6.468, 15.06], [1.852, 9.666, 22.498], [1.852, 6.168, 22.502], [2.065, 3.576, 14.81], [4.109, 4.139, 18.37], [1.85, 2.666, 22.499], [9.301, 0.93, 16.22], [10.359, 5.375, 15.63], [4.463, 0.871, 18.391], [3.188, 9.823, 18.168], [2.432, 9.22, 15.182], [5.091, 6.036, 18.611], [5.386, 2.663, 18.907], [4.257, 4.418, 20.489], [7.314, 3.842, 14.497], [9.506, 4.424, 20.488], [3.002, 7.917, 22.074], [5.748, 9.744, 18.819], [0.429, 9.457, 18.821], [9.51, 7.916, 20.489], [2.73, 7.417, 17.0], [2.999, 0.917, 22.071], [6.777, 0.919, 20.685], [4.036, 7.732, 15.253], [0.416, 9.666, 20.969], [5.667, 6.168, 20.973], [6.751, 9.572, 17.026], [9.489, 8.11, 18.369], [9.503, 0.923, 20.486], [1.532, 4.418, 20.684], [9.543, 9.67, 22.437], [9.541, 2.671, 22.439], [7.625, 7.714, 17.582], [9.544, 6.168, 22.444], [0.107, 7.994, 16.679], [7.805, 2.272, 16.376], [1.841, 2.472, 16.413], [8.889, 4.092, 15.876], [6.781, 4.42, 20.683], [2.996, 2.271, 18.058], [10.295, 2.786, 16.601], [5.685, 0.849, 16.712], [4.253, 0.918, 20.489], [7.104, 6.168, 22.502], [4.294, 9.669, 22.446], [2.927, 4.328, 12.465], [5.96, 2.582, 15.528], [8.248, 0.919, 22.07], [4.722, 9.526, 14.507], [4.294, 6.166, 22.442], [8.253, 7.917, 22.073], [1.536, 7.918, 20.683], [2.999, 4.416, 22.073], [7.1, 2.67, 22.5], [6.784, 7.917, 20.685], [5.663, 2.669, 20.972], [7.102, 9.667, 22.499], [1.581, 9.348, 17.122], [0.84, 0.588, 16.409], [5.664, 9.667, 20.974], [0.165, 6.381, 18.703], [5.245, 8.107, 16.826], [0.414, 2.668, 20.97], [2.319, 4.528, 17.384], [8.251, 4.419, 22.072], [1.528, 0.917, 20.682], [1.096, 6.097, 16.964], [0.416, 6.169, 20.973], [5.292, 4.1, 16.689], [6.353, 6.184, 17.0], [4.258, 7.924, 20.492], [4.29, 2.668, 22.441], [4.222, 2.761, 12.197], [3.386, 8.765, 11.908], [4.141, 8.044, 18.505], [6.275, 5.452, 13.23], [7.945, 5.074, 17.195], [7.871, 9.996, 15.2], [5.055, 6.735, 12.142], [7.935, 2.758, 12.418], [8.62, 10.118, 17.632]]}, "structure_after_r2SCAN": {"cell_angstrom": [10.5, 10.5, 28.0], "elements": "O Si O Si O O O Si Si Si Si O O O O O O O Si O O O O O O O O Si Si O O O Si Si Si Si O O O O O Si O Si Si O O Si O O O Si Si Si O O Si O O O O O O O O O O Si Si O O Si O O O O Hf O Hf O Hf O O O O O O O Hf O O O O Hf O Hf Hf Hf Hf Hf O O O O O O O O Hf Hf O O O O O O O O Hf Hf O O Hf O Hf O O Hf O Hf O Hf O O Hf O Hf O Hf Hf O Hf O O Mg O Mg Tm O O O Tm O", "tags": "111000110111011110001100110111010010110011110001111000000001000001000001122112111111121221121221221122221211112111222112122222222112112122121122111111111", "positions_angstrom": [[8.465, 4.88, 12.383], [3.245, 4.297, 14.075], [6.127, 2.895, 9.286], [8.991, 2.382, 6.601], [5.299, 9.043, 7.5], [9.316, 6.219, 5.515], [3.566, 1.095, 15.463], [8.077, 0.117, 13.666], [4.609, 7.704, 8.083], [2.011, 5.065, 11.411], [2.181, 9.834, 11.97], [2.823, 0.349, 13.102], [9.418, 9.768, 7.862], [9.277, 1.23, 13.98], [7.037, 5.377, 9.946], [2.576, 6.533, 11.119], [4.46, 4.95, 9.837], [3.86, 3.095, 8.388], [1.38, 1.75, 6.96], [6.755, 5.609, 5.507], [4.722, 3.523, 14.012], [4.545, 7.702, 9.7], [10.026, 8.776, 5.514], [5.055, 3.831, 6.248], [3.177, 5.804, 14.622], [8.062, 1.736, 10.589], [8.08, 2.36, 7.955], [3.966, 7.399, 11.193], [9.651, 5.743, 11.722], [9.473, 7.269, 12.227], [10.437, 7.407, 7.712], [6.798, 1.163, 13.478], [5.292, 5.45, 6.181], [2.692, 6.386, 6.532], [2.754, 1.045, 9.685], [8.342, 5.941, 9.14], [6.013, 3.712, 11.688], [9.612, 5.639, 10.091], [0.071, 2.704, 6.873], [8.96, 0.892, 5.896], [1.932, 4.308, 9.988], [3.514, 10.292, 14.483], [0.576, 5.109, 12.14], [9.849, 8.798, 11.815], [9.948, 10.167, 6.364], [8.339, 5.241, 7.7], [8.464, 3.611, 5.682], [7.279, 1.736, 9.191], [8.6, 9.697, 12.418], [0.755, 9.225, 12.503], [3.416, 2.042, 10.711], [4.161, 2.634, 6.866], [5.199, 0.071, 8.015], [8.218, 5.172, 6.081], [0.951, 0.298, 6.362], [2.693, 2.35, 6.194], [10.4, 7.28, 6.082], [2.547, 5.174, 7.625], [3.906, 0.121, 8.993], [10.085, 8.808, 10.204], [8.208, 7.57, 8.981], [5.4, 6.366, 7.548], [3.919, 6.022, 5.498], [6.625, 0.3, 8.722], [1.715, 1.569, 8.523], [1.829, 10.534, 10.58], [4.995, 1.237, 6.889], [9.597, 8.398, 8.712], [3.162, 4.442, 8.953], [3.12, 7.67, 7.426], [1.366, 6.71, 5.68], [5.904, 4.236, 10.113], [5.915, 6.288, 14.968], [2.019, 9.425, 22.344], [2.02, 5.927, 22.349], [2.147, 3.324, 14.7], [4.252, 3.914, 18.244], [2.017, 2.424, 22.345], [9.429, 0.75, 16.126], [10.488, 5.142, 15.487], [4.588, 0.658, 18.237], [3.301, 9.62, 18.048], [2.579, 9.057, 15.065], [5.238, 5.828, 18.497], [5.531, 2.432, 18.754], [4.424, 4.177, 20.335], [7.43, 3.73, 14.415], [9.674, 4.182, 20.334], [3.17, 7.675, 21.92], [5.88, 9.533, 18.683], [0.556, 9.216, 18.673], [9.677, 7.674, 20.335], [2.871, 7.253, 16.882], [3.166, 0.675, 21.917], [6.945, 0.677, 20.532], [4.174, 7.563, 15.127], [0.584, 9.425, 20.815], [5.835, 5.926, 20.819], [6.899, 9.37, 16.916], [9.65, 7.842, 18.214], [9.671, 0.681, 20.332], [1.699, 4.177, 20.53], [9.71, 9.429, 22.283], [9.708, 2.429, 22.285], [7.766, 7.513, 17.441], [9.712, 5.926, 22.291], [0.247, 7.773, 16.517], [7.926, 2.098, 16.269], [1.952, 2.278, 16.341], [9.009, 3.901, 15.821], [6.949, 4.178, 20.529], [3.113, 2.069, 17.982], [10.41, 2.58, 16.572], [5.852, 0.647, 16.592], [4.42, 0.676, 20.335], [7.271, 5.926, 22.348], [4.461, 9.428, 22.293], [3.004, 4.265, 12.431], [6.092, 2.384, 15.415], [8.416, 0.677, 21.917], [4.852, 9.367, 14.353], [4.461, 5.924, 22.288], [8.42, 7.676, 21.919], [1.704, 7.676, 20.529], [3.167, 4.174, 21.919], [7.268, 2.428, 22.346], [6.951, 7.675, 20.531], [5.831, 2.428, 20.819], [7.27, 9.425, 22.345], [1.703, 9.145, 16.987], [0.957, 0.388, 16.261], [5.832, 9.425, 20.82], [0.349, 6.141, 18.522], [5.369, 7.929, 16.695], [0.581, 2.427, 20.816], [2.459, 4.311, 17.249], [8.418, 4.177, 21.918], [1.695, 0.676, 20.528], [1.274, 5.894, 16.762], [0.583, 5.928, 20.819], [5.438, 3.917, 16.58], [6.47, 5.984, 16.896], [4.426, 7.682, 20.338], [4.458, 2.426, 22.287], [4.316, 2.667, 12.166], [3.382, 8.769, 11.829], [4.259, 7.852, 18.37], [6.365, 5.372, 13.132], [8.084, 4.908, 17.124], [7.977, 9.836, 15.083], [5.031, 6.738, 12.206], [8.072, 2.69, 12.421], [8.76, 9.928, 17.503]]}, "notes_on_the_results": {"known_limit": "Where our DFT code holds a lanthanide's 4f shell in the core, it uses pslibrary's PAW files with an added f projector. That projector was set by agreement with VASP, so a repeat in VASP isn't wholly independent. "}, "run_times": ["melt and quench of 2 cells with the learned potential PET-MAD, 64 runs (153 atoms): 1,889 to 3,567 s each on 4 vCPUs (AMD EPYC, Intel Xeon).", "r²SCAN relaxation in our DFT code, 128 runs (153 atoms): 100 to 646 s each on 16 vCPUs (AMD EPYC, Intel Xeon).", "HSE06 single point in our DFT code, 4 runs (153 atoms): 414 to 759 s each on 16 vCPUs (AMD EPYC)."]}